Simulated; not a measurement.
{"formula": "Sc2TiTe4", "space_group": "C2/m", "property": "orbital make-up of the electronic states", "method": {"name": "r²SCAN+rVV10, with Löwdin's projections of the states", "program": "our DFT code", "known_error": "In our tests on 61 crystals, our DFT code and VASP agreed within 0.05 eV on a centre and 1 point on a share nine times in ten, but another choice of orbitals often changes a share by 10 to 60% of itself, and typically moves a centre by 0.1 eV, or by 0.3 for an early metal's d and 0.7 for a metal's p."}, "notes": ["Our DFT code projects the states on free atoms' orbitals, made orthogonal by Löwdin's method, and our own script averages over energy, so counts and shares are approximate.", "A shell's centre is the mean energy of the middle 80% of its filled states, over all its element's atoms, and its marks are the means around their 10% and 90% points. Its count includes its share of the bonds, so a formally empty shell has one too.", "Energies are from the valence-band top, and states are counted down to −17 eV. A shell may have gaps between its marks, so its centre is a mean and needn't be a level. Weight in a distant band can pull a mark far out, and the centre too.", "The shares of the highest filled and the lowest empty state are means over any states that are degenerate with them. Those within 0.3 eV can differ, since a flatter band nearby can outweigh that state.", "The rest of the states lies in shells that aren't named, such as most elements' outer s, or in no orbital, as between the atoms. Most metals' empty p shells aren't projected on, so their neighbours' counts and shares take in part of that weight.", "The d shell of Sc is wide enough to take in part of the neighbours' states, so its weight in the filled states can be too high.", "These states are calculated without spin–orbit coupling, which would split Te 5p.", "The remaining notes are on the crystal's structure and ground state.", "r²SCAN+rVV10 can choose the wrong magnetic order, or give one to a crystal that really has none."], "caution": "The crystal's structure or ground state is in some doubt; see the notes after the results.", "values": {"filled_shells": {"Sc 3d": {"electrons_per_atom": 1.8, "centre_eV": -2.81, "lower_mark_eV": null, "upper_mark_eV": -1.0}, "Ti 3d": {"electrons_per_atom": 2.8, "centre_eV": -1.7, "lower_mark_eV": -4.8, "upper_mark_eV": -0.2}, "Te 5s": {"electrons_per_atom": 1.8, "centre_eV": -11.56, "lower_mark_eV": -12.2, "upper_mark_eV": -10.3}, "Te 5p": {"electrons_per_atom": 4.6, "centre_eV": -3.18, "lower_mark_eV": -4.8, "upper_mark_eV": -1.7}}, "shares_within_0.3_eV_of_the_valence_band_top_percent": {"Ti 3d": 69, "Te 5p": 15, "Sc 3d": 12, "the rest": 3}, "shares_within_0.3_eV_of_the_conduction_band_bottom_percent": {"Sc 3d": 51, "Ti 3d": 37, "Te 5p": 6, "the rest": 7}, "shares_of_the_highest_filled_state_percent": {"Ti 3d": 61, "Te 5p": 20, "Sc 3d": 15, "Te 5s": 1, "the rest": 3}, "shares_of_the_lowest_empty_state_percent": {"Sc 3d": 57, "Ti 3d": 29, "Te 5p": 4, "the rest": 9}}, "structure": {"cell": {"a": 14.997, "b": 4.091, "c": 7.177, "beta": 118.82}, "sites": [["Sc", "4i", 0.2525, 0, 0.2341], ["Ti", "2a", 0, 0, 0], ["Te", "4i", 0.1157, 0, 0.7817], ["Te", "4i", 0.3745, 0, 0.7077]], "relaxed_in": "r²SCAN+rVV10", "starting_structure": "a calculated one from the Alexandria database"}, "ground_state": {"method": "r²SCAN+rVV10", "program": "our DFT code", "energy_above_hull_meV_per_atom": 0, "magnetic_order": "antiferromagnetic"}, "notes_on_the_results": {"notes": ["Part of Sc 3d lies far down, among the s bands, which pull its lower mark down to −7.4 eV, so that isn't given as a value.", "The remaining notes are on the crystal's structure and ground state.", "Calculated moments can open a gap as narrow as this crystal's in one that is really a metal, as r²SCAN's do in TaSe₂, though a real gap may also be wider."]}, "run_times": {"this_property": ["Our DFT code, r²SCAN+rVV10 single point with density of states (14 atoms, 100 k-points, 567-point k-mesh for the density of states, spin-polarised): 1.9 min on 16 vCPUs (AMD EPYC)."]}}